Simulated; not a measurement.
{"formula": "FePdSb6", "space_group": "C2/m", "property": "electric field gradients and quadrupole couplings", "method": {"name": "r²SCAN", "program": "dft", "known_error": "These runs use's own PAW data, which differ from the ground state's."}, "notes": ["The gradients are for atoms at rest. Vzz is the tensor's principal value of largest size. A coupling is the size of eQVzz/h, for the isotope's tabulated quadrupole moment Q (Stone, IAEA, INDC(NDS)-0833, 2021). A site's number counts its element's sites in the structure's order.", "Spin–orbit coupling is left out, which can move the gradients at and beside Sb. In our tests it moved some heavy elements' by next to nothing, and Bi's in Bi₂Se₃ by over half."], "caution": "Some of these results are doubtful; see the notes after them.", "structure": {"cell": {"a": 13.046, "b": 9.224, "c": 9.251, "beta": 134.79}, "sites": [["Fe", "4e", 0.25, 0.25, 0], ["Pd", "4f", 0.25, 0.25, 0.5], ["Sb", "4i", 0.1506, 0, 0.3021], ["Sb", "4i", 0.1738, 0, 0.0145], ["Sb", "8j", 0.0098, 0.3436, 0.8483], ["Sb", "8j", 0.1553, 0.1622, 0.6657]], "relaxed_in": "r²SCAN", "starting_structure": "a calculated one from the Materials Project"}, "values": {"sites": {"Fe": {"Vzz_1e21_V_per_m2": -1.31, "asymmetry": 0.74}, "Pd": {"Vzz_1e21_V_per_m2": null}, "Sb1": {"Vzz_1e21_V_per_m2": 4.07, "asymmetry": 0.91, "Vzz_axis": "at 78° to its shortest bond (to Pd)", "isotope": "121Sb", "quadrupole_coupling_size_MHz": 53.4, "highest_NQR_line_MHz": 14.3}, "Sb2": {"Vzz_1e21_V_per_m2": -29.2, "asymmetry": 0.52, "Vzz_axis": "along b", "isotope": "121Sb", "quadrupole_coupling_size_MHz": 384, "highest_NQR_line_MHz": 110}, "Sb3": {"Vzz_1e21_V_per_m2": -19.9, "asymmetry": 0.31, "Vzz_axis": "towards a neighbouring Fe", "isotope": "121Sb", "quadrupole_coupling_size_MHz": 262, "highest_NQR_line_MHz": 77.0}, "Sb4": {"Vzz_1e21_V_per_m2": -18.9, "asymmetry": 0.41, "Vzz_axis": "towards a neighbouring Fe", "isotope": "121Sb", "quadrupole_coupling_size_MHz": 248, "highest_NQR_line_MHz": 72.2}}}, "ground_state": {"method": "r²SCAN", "program": "dft", "energy_above_hull_meV_per_atom": 0, "magnetic_order": "none"}, "notes_on_the_results": {"notes": ["In 10²¹ V/m², Vzz comes out as −2.1 (asymmetry 0.74) at Pd. That isn't given as a value, since it's what is left of large parts that cancel, on which our codes have disagreed.", "By Löwdin's projections in the DFT code, Sb2's p orbital along the axis of Vzz holds 1.25 electrons, and the two across it 1.01 each on average; Sb3's p orbital along the axis of Vzz holds 1.19 electrons, and the two across it 1.04 each on average; Sb4's p orbital along the axis of Vzz holds 1.19 electrons, and the two across it 1.05 each on average. These counts move charge from anions to cations, so they compare only between sites with like neighbours, and to about 0.03 electron. In our tests such counts followed large changes of a gradient, but not always those of about 10%.", "At Fe, a coarser mesh of k-points may change the gradient by up to a quarter, or by 0.04 × 10²¹ V/m² where it is small.", "Where the asymmetry is near 1, Vzz's sign and axis say little.", "The remaining notes are on the crystal's structure and ground state.", "The ground state's bands, in r²SCAN, touch or overlap only slightly, and that functional can close a real gap."]}, "run_times": {"this_property": ["r²SCAN single point with electric field gradients (16 atoms, 500 k-points): 74 s on 16 vCPUs (Intel Xeon).", "r²SCAN single point with electric field gradients on a coarser k-mesh as a check (16 atoms, 252 k-points): 1.7 min on 4 vCPUs (Intel Xeon).", "r²SCAN single point (16 atoms, 105 k-points): 28 s on 16 vCPUs (Intel Xeon).", "Together these used 34 vCPU-minutes."]}}